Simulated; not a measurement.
{"formula": "HfZrAg6", "space_group": "Pmm2", "property": "orbital make-up of the electronic states", "method": {"name": "r²SCAN, with Löwdin's projections of the states", "program": "our DFT code", "known_error": "In our tests on 61 crystals, our DFT code and VASP agreed within 0.05 eV on a centre and 1 point on a share nine times in ten, but another choice of orbitals often changes a share by 10 to 60% of itself, and typically moves a centre by 0.1 eV, or by 0.3 for an early metal's d and 0.7 for a metal's p."}, "notes": ["Our DFT code projects the states on free atoms' orbitals, made orthogonal by Löwdin's method, and our own script averages over energy, so counts and shares are approximate.", "A shell's centre is the mean energy of the middle 80% of its filled states, over all its element's atoms, and its marks are the means around their 10% and 90% points. Its count includes its share of the bonds, so a formally empty shell has one too.", "Energies are from the Fermi level, and states are counted down to −12 eV, or −17 for Hf 5d and Zr 4d. A shell may have gaps between its marks, so its centre is a mean and needn't be a level. Weight in a distant band can pull a mark far out, and the centre too.", "Densities of states are of both spins, and are converged to about 5%, except beside narrow peaks and in dips. Those at the Fermi level are averaged over about 0.1 eV, so beside a steep edge they take in its tail.", "The rest of the states lies in shells that aren't named, such as most elements' outer s, or in no orbital, as between the atoms. Most metals' empty p shells aren't projected on, so their neighbours' counts and shares take in part of that weight.", "These states are calculated without spin–orbit coupling, which would split Hf 5d."], "structure": {"cell": {"a": 4.831, "b": 6.045, "c": 4.957}, "sites": [["Hf", "1a", 0, 0, 0], ["Zr", "1d", 0.5, 0.5, 0.3141], ["Ag", "1b", 0, 0.5, 0.984], ["Ag", "1c", 0.5, 0, 0.3259], ["Ag", "2g", 0, 0.2508, 0.4932], ["Ag", "2h", 0.5, 0.2445, 0.821]], "relaxed_in": "r²SCAN", "starting_structure": "a calculated one from the Open Quantum Materials Database"}, "values": {"filled_shells": {"Hf 5d": {"electrons_per_atom": 3.2, "centre_eV": -2.4, "lower_mark_eV": -6.2, "upper_mark_eV": -0.3}, "Zr 4d": {"electrons_per_atom": 3.2, "centre_eV": -2.2, "lower_mark_eV": -6.1, "upper_mark_eV": -0.2}, "Ag 4d": {"electrons_per_atom": 9.7, "centre_eV": -5.31, "lower_mark_eV": -6.4, "upper_mark_eV": -4.1}}, "states_at_the_fermi_level_per_eV_per_atom": 0.59, "mean_states_per_eV_per_atom_in_ranges_from_the_fermi_level": {"−1.5 to 0 eV": 0.47, "−0.3 to 0 eV": 0.54, "0 to 0.3 eV": 0.5, "0 to 1.5 eV": 0.57}, "shares_at_the_fermi_level_percent": {"Zr 4d": 36, "Hf 5d": 30, "Ag 4d": 9, "the rest": 25}, "states_at_the_fermi_level_per_eV_per_atom_of_its_element": {"Hf 5d": 1.44, "Zr 4d": 1.72, "Ag 4d": 0.069}}, "ground_state": {"method": "r²SCAN", "program": "our DFT code", "energy_above_hull_meV_per_atom": 60, "magnetic_order": "none"}, "notes_on_the_results": {"notes": ["Within 1.5 eV of the Fermi level the density of states, per eV and atom and averaged over about 0.1 eV, is highest (1.12) at the upper end of that range. Within 1.5 eV of the Fermi level it is lowest (0.34) at +0.50 eV."]}, "run_times": {"this_property": ["Our DFT code, r²SCAN single point with density of states (8 atoms, 336 k-points, 2,002-point k-mesh for the density of states): 30 s on 16 vCPUs (AMD EPYC)."]}}